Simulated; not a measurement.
{"formula": "Ba2Ag3Zn4Al", "space_group": "P-4m2", "property": "optical response and colour of a metal", "method": {"name": "r²SCAN", "program": "dft", "known_error": "In our tests on 21 metals, its reflectance near 633 nm missed the measured one by 4 percentage points in the median, but by 19 to 28 in copper, TiN and AuAl₂, and in an earlier test by 38 in VN."}, "notes": ["The spectrum is that of independent particles, without local fields or spin–orbit coupling. The free electrons' damping isn't calculated, but taken as 0.1 eV. The transitions between bands are smeared by 0.1 eV, and their lifetimes, which would smooth peaks and dips, are left out.", "A reflectance is a flat surface's at normal incidence, and the colour is that of its mirror reflection in daylight. They and ε are means over polarisations. The film is free-standing and has that mean ε, and the sunlight is AM1.5G. The sphere is far smaller than the wavelength, and a value for a range is a mean over photon energy.", "r²SCAN puts the filled d bands of Ag too high, so any transitions from them begin too low, in a true metal by some tenths of an eV.", "The lowest plasmon is taken as the first energy at which ε₁ rises through zero with an ε₂ under 2, or under 5 if that zero is sharp. The strongest peak of energy loss can lie far higher. Over 8 eV ε₁ often grazes zero, so the plasmon can be many eV wide, and another zero could have counted. Its energy hasn't been tested against measurement."], "structure": {"cell": {"a": 4.57, "c": 11.056}, "sites": [["Ba", "2g", 0, 0.5, 0.2506], ["Ag", "1a", 0, 0, 0], ["Ag", "2g", 0, 0.5, 0.6266], ["Zn", "1c", 0.5, 0.5, 0.5], ["Zn", "1d", 0, 0, 0.5], ["Zn", "2g", 0, 0.5, 0.877], ["Al", "1b", 0.5, 0.5, 0]], "relaxed_in": "r²SCAN", "starting_structure": "a calculated one from the Alexandria database"}, "values": {"unscreened_plasma_energy_of_free_electrons_eV": 3.97, "least_unscreened_plasma_energy_over_polarisations_eV": 3.14, "polarisation_of_plasmon_and_onset": "across c", "lowest_plasmon_eV": 9.29, "interband_onset_eV": null, "reflectance_percent": {"450 nm": 63, "550 nm": 67, "633 nm": 73, "650 nm": 73}, "permittivity_at_633_nm": {"ε1": -14, "ε2": 13}, "interband_ε2": {"0.5 eV": 96, "0.75 eV": 56, "1 eV": 41, "1.25 eV": 33, "1.5 eV": 26, "2 eV": 12, "3 eV": 5.7, "5 eV": 3.9}, "plasmonic_quality_−ε1/ε2_at_633_nm": 1.1, "colour_CIELAB": {"L*": 86, "a*": 0, "b*": 4, "C*": 4}, "sunlight_absorbed_by_an_opaque_piece_percent": 30, "daylight_through_a_10_nm_film_percent": 32, "width_of_hyperbolic_range_eV": 0.0, "absorption_of_a_small_sphere_in_water_um2_per_um3": {"400 to 700 nm": 24, "700 to 1350 nm": 4.0}, "mean_interband_ε2_from_800_to_2500_nm": 46}, "ground_state": {"method": "r²SCAN", "program": "dft", "energy_above_hull_meV_per_atom": 75, "magnetic_order": "none"}, "notes_on_the_results": {"notes": ["The free electrons' plasma energy is 3.97 eV (4.3 across c and 3.1 along c). The plasmon is given for light polarised across c, where the crystal conducts best. With the transitions between bands, the lowest plasmon lies at 9.29 eV, where that polarisation's ε₁ rises through zero and ε₂, with the free electrons' part, is 1.3.", "Up to 8 eV, the mean ε₂ of the transitions between bands has local peaks of 6.0 at 3.6 eV and 4.7 at 5.2 eV. For light polarised across c, the ε₂ of the transitions between bands is already over 1 at 0.3 eV, the lowest energy that is looked at, so no onset is given. A clear window, in which it stays under 1 just above the plasmon, is looked for only where the plasmon lies under 5 eV.", "At 633 nm, depending on the polarisation, it reflects 72% across c and 75% along c, a contrast of 3 points.", "Between 0.5 and 5 eV, a small sphere of it in water absorbs with its most prominent peak at 4.75 eV, where its cross-section for each volume is 105 μm² per μm³ and ε is −1.5 + 3.6i. The sphere's plasmon needs ε₁ near −3.5 and a small ε₂.", "From 3.33 eV to 3.49 eV, ε₁ is negative for one polarisation and positive for another. But to count as hyperbolic it has to be larger in size than ε₂ in both, and no such range is 0.05 eV wide. Within that stretch it comes nearest at 3.40 eV, where ε is −3.9 + 4.2i across c and 0.82 + 6.8i along c."]}, "run_times": {"this_property": ["r²SCAN single point with independent-particle optics (10 atoms, 256 k-points, 128-point k-mesh for the optics, 142 bands, k·p interpolation between the k-points): 73 s on 4 vCPUs (AMD EPYC)."]}}